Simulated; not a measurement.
{"property": "binding of a point defect to a dislocation", "host": "Si", "host_structure": "diamond-cubic", "dislocation": "90° Shockley partial", "burgers_vector": "1/6⟨112⟩, 2.22 Å long", "line": "⟨110⟩", "glide_plane": "{111}", "form": "glide set, with the double-period reconstruction", "defect": "interstitial B", "series": ["Interstitials at the 90° Shockley partial (double period) in Si, by defect", "Interstitial B at the dislocations of Si, by dislocation", "Interstitial B at the 90° Shockley partial (double period) in diamond-cubic elements, by host"], "definition": "The defect's energy in the perfect crystal less that at its best place found at the core, each over the same cell without it, so that a positive value means attraction. The defect is defined by the atoms added and removed, and may take any shape. The main value has the Fermi level at the middle of each method's own gap, and on each side the charge that HSE06 makes stable there, among those found. The cores' own bands keep their filling.", "cell": "A periodic cell of 576 atoms, 15.4 Å long along the line, has two straight dislocations of opposite sign, joined by a ribbon of intrinsic stacking fault. Each lies 19 Å from the nearest other, and the cell was strained to cancel its mean stress, except along the line. One dislocation takes the defect.", "method": "Plane-wave PAW DFT in our DFT code, at 0 K, with no vibrations or spin–orbit coupling. Every run has a cutoff of 330 eV (the middle of its fade, and below the program's default for many elements) and Gaussian smearing of 0.01 eV. r²SCAN relaxed the structures, at its own lattice. The values in HSE06 and a dielectric-dependent r²SCAN hybrid (8.5% exact exchange, which is 1/ε∞ in r²SCAN) are single points on those. Each supercell's energy follows our DFT code's search for lower electronic states, magnetic ones included. The reference is a perfect supercell of 576 atoms with the same length along the line. Forces are under 0.02 eV/Å, at the k-point (¼, ¼, ¼). Charged cells have Kumagai and Oba's correction, with r²SCAN's static permittivity (a mean of 11.7), and the two cells are aligned by the potential at the atoms farthest from the cores. A charge counts only where our own test finds its carriers bound to the defect, and not spread through the cell or along a core. A carrier that only a hybrid's own relaxation would trap is missed.", "search": "At the core the learned potential PET-MAD made 96 relaxations, from unlike hollows and other places and from random leaps. At each charge of the main search another learned potential relaxed 76 starts. In 160 more in all, the interstitial had changed places with a near atom. DFT relaxed 23 structures: the lowest of those, and at other charges its own lowest. The perfect crystal was searched likewise, with 15 in DFT.", "known_errors": "This kind of calculation missed its small check against measurements. In Si, r²SCAN binds neutral O 44% and neutral B 90% more strongly than measured, and neutral Au 53% more weakly, though measurements average over sites. A weaker check of sites, mostly against images of nitride alloys, passed with 9 of 10: in eight cases in GaN, AlN and diamond (four from one experiment) r²SCAN puts the solute on the observed side of the core, as its size alone would, and in GaN it picks the dislocation that gathers more Al, but not the one that gathers more Mg. Binding energies in other hosts, and the charge levels, are unchecked. In 15 repeats, a cell with 1.8 times the atoms changed r²SCAN's binding by 0.025 eV (3%) on average, and by up to 0.08 eV (20%) for a charged dopant in GaAs. In 5, a longer line changed it by 0.016 eV (1%) on average. In 29 random cases, two searches from different seeds, one twice as wide and neither with exchanges of atoms, gave main values within 0.05 eV in 25. For a vacancy and an interstitial in SiC they differed by 0.6 and 0.7 eV (19 and 66%). In 6 cases the energy at some charge differed by over 0.1 eV, so the other charges and the levels are less sure. On 67 bindings in 14 semiconductors, r²SCAN in VASP differed by 0.024 eV (2%) on average, and at most by 0.18 eV (43%), for Cu in InP. That leaves out five in which VASP ended in another spin state, and those in which it gave no value. In 58 tests of r²SCAN, PBEsol and RPBE on small cells, these settings gave forces within 0.5% of those at 600 eV with the default cores.", "doubts": ["Some of these results are doubtful; see the notes after them."], "charge": {"at_the_core": 0, "in_the_perfect_crystal": 1}, "binding_energy_eV": {"r²SCAN": 2.01, "HSE06": 1.94, "dielectric-dependent r²SCAN hybrid": 2.11}, "agreement": "All find attraction. They span 0.17 eV, or 8% of their mean size.", "by_charge": {"+3": {"r²SCAN at the core": "not calculated", "r²SCAN in the perfect crystal": "leaves holes in a band"}, "+1": {"r²SCAN at the core": "3 Si at 1.96–1.99 Å, 0.0 μB, and metastable, as freeing carriers to a band gains 0.06 eV", "r²SCAN in the perfect crystal": "5 Si at 2.02–2.25 Å, 0.0 μB"}, "0": {"r²SCAN at the core": "3 Si at 1.96–2.00 Å, 1.0 μB", "r²SCAN in the perfect crystal": "4 Si at 1.98–2.13 Å, 1.0 μB", "binding_eV": {"r²SCAN": 2.31, "HSE06": 2.35}}, "−1": {"r²SCAN at the core": "3 Si at 1.96–2.00 Å, 0.0 μB", "r²SCAN in the perfect crystal": "4 Si at 1.94–2.09 Å, 0.0 μB", "binding_eV": {"r²SCAN": 2.39, "HSE06": 2.41}}, "−3": {"r²SCAN at the core": "leaves electrons in a band", "r²SCAN in the perfect crystal": "leaves electrons in a band"}}, "charge_levels": {"about": "Transitions between the charges that count, in eV above the perfect crystal's valence edge, so with no shallow, hydrogen-like ones. HSE06 has only the charges that r²SCAN makes stable, or nearly so, in or near its gap, at the core or in the crystal. The core's are given only within the window in which the clean core stays neutral, as judged by the clean array's bands and by opening a bond to trap two carriers.", "r²SCAN": {"crystal's_gap": 0.77, "in_the_perfect_crystal": {"+1/−1": 0.64}, "window": [0.07, 0.59], "at_the_core": {"0/−1": 0.5}, "binding_eV_with_the_Fermi_level_at_the_window's_ends": [1.69, 2.3]}, "HSE06": {"crystal's_gap": 1.15, "in_the_perfect_crystal": {"+1/−1": 0.89}, "window": [0.09, 0.97], "at_the_core": {"+1/0": 0.12, "0/−1": 0.74}, "binding_eV_with_the_Fermi_level_at_the_window's_ends": [1.49, 2.41]}}, "by_place": {"about": "r²SCAN's binding at each unlike place that it relaxed, with the charge +1 there and in the perfect crystal. It leaves out 1 where the defect didn't hold that charge or the other dislocation changed, which may be lower.", "columns": ["x from the core's middle (Å)", "y", "the clean site's volume (% over the crystal's)", "nearest atoms", "binding (eV)"], "rows": [[1.0, -0.1, 1.8, "3 Si at 1.96–1.99 Å", 1.56], [-1.0, -0.1, 2.4, "3 Si at 1.96–1.99 Å", 1.56], [0.8, 0.6, 3.2, "4 Si at 1.93–2.12 Å", 1.54], [0.8, -0.6, -1.1, "4 Si at 1.92–2.15 Å", 1.45], [-1.0, -0.1, 2.0, "3 Si at 1.90–1.97 Å", 1.4], [1.1, 0.0, 1.8, "3 Si at 1.91–1.96 Å", 1.32], [-3.7, 2.8, 1.8, "4 Si at 2.08–2.13 Å", -0.39]]}, "structures_in_r²SCAN": {"about": "Of the main states. Atoms are given in Å from the guest, with z along the line, and at the core y normal to {111}. The crystal's nearest neighbours are 2.36 Å apart. An interstitial's clean site is the six nearest atoms of the clean cell. A Löwdin charge depends on its basis, and suits only a comparison of the two places.", "clean_core": {"period_ang": 7.7, "in_7.70_ang_of_line": {"rings_of_3_4_5_or_7_atoms": {"5": 4, "7": 8}, "atoms_without_their_four_usual_neighbours": {}}, "shortest_and_longest_bonds_ang": {"Si–Si": [2.31, 2.46]}, "least_and_greatest_bond_angle_deg": [94, 134]}, "at_the_core": {"ang_from_the_core's_middle": 1.0, "side": "level with its middle", "clean_site's_Voronoi_volume_percent_over_the_crystal's": 1.8, "electron's_potential_energy_at_the_clean_site_over_the_far_atoms'_eV": -0.07, "nearest_atoms": "3 Si at 1.96–2.00 Å", "host_atoms_that_moved_over_0.3_bonds": 3, "Lowdin_charge_e": -0.5, "moment_added_to_the_cell_muB": 1.0, "atoms": ["B 0.00 0.00 0.00", "Si -1.60 0.54 0.99", "Si -0.24 -0.38 -1.91", "Si 1.92 -0.26 0.49", "Si -0.87 -2.62 -1.43", "Si -1.11 2.88 0.58", "Si 2.99 0.57 -1.42", "Si 0.06 -3.33 0.61", "Si 2.25 -2.60 0.54", "Si -1.63 -0.36 3.18", "Si 1.81 -0.41 -3.19", "Si -1.05 -2.59 2.58", "Si -1.69 0.64 -3.35", "Si 2.92 0.63 2.40", "Si -3.83 -0.19 0.48", "Si 1.23 3.63 0.52", "Si 2.46 2.91 -1.41"]}, "in_the_perfect_crystal": {"nearest_atoms": "5 Si at 2.02–2.25 Å", "host_atoms_that_moved_over_0.3_bonds": 1, "Lowdin_charge_e": -0.68, "moment_added_to_the_cell_muB": 0.0, "charge_correction_eV": 0.07, "atoms": ["B 0.00 0.00 0.00", "Si 0.00 -2.02 0.00", "Si 0.00 2.10 0.00", "Si -2.13 -0.69 0.00", "Si 1.07 -0.70 1.85", "Si 1.07 -0.69 -1.85", "Si -1.09 3.04 1.89", "Si -1.09 3.04 -1.90", "Si 2.19 3.04 0.00", "Si -3.32 -0.03 1.94", "Si 3.34 -0.03 1.90", "Si -3.32 -0.03 -1.94", "Si 3.34 -0.03 -1.90", "Si -0.02 -0.03 3.85", "Si -0.02 -0.03 -3.85", "Si 1.12 -3.16 1.94", "Si 1.12 -3.16 -1.94", "Si -2.24 -3.16 0.00"]}}, "notes_on_the_results": {"doubts": ["Atoms over two bonds from the defect moved by up to 1.1 Å, so the core has shifted or been rebuilt, and the value holds for one defect in each 15 Å of line."]}, "run_times": ["r²SCAN relaxation of the host alone in the dipole's cell, with a search for lower electronic states, in our DFT code (576 atoms): 339 s on 32 vCPUs (AMD EPYC).", "a search of a defect's sites and shapes, with the learned potential PET-MAD, 2 runs (576 atoms): 284 to 482 s each on 16 vCPUs (Intel Xeon).", "r²SCAN relaxation of the defect in the dipole's cell, with a search for lower electronic states, in our DFT code, 19 runs (577 atoms): 379 to 2,214 s each on 32 vCPUs (AMD EPYC, Intel Xeon).", "relaxations with a learned potential, and not DFT, 15 runs (577 atoms): 8 to 33 s each on one shared H100.", "r²SCAN relaxation of the defect in the dipole's cell, with a search for lower electronic states, in our DFT code, 4 runs (577 atoms): 27 to 135 s each on one H100.", "r²SCAN relaxation of the host after the guest has left, in the dipole's cell, with a search for lower electronic states, in our DFT code, 5 runs (576 atoms): 30 to 38 s each on one H100.", "r²SCAN relaxation of the host after the guest has left, in the dipole's cell, with a search for lower electronic states, in our DFT code (576 atoms): 553 s on 32 vCPUs (AMD EPYC).", "HSE06 single point of the defect in the dipole's cell, with a search for lower electronic states, in our DFT code (577 atoms): 46 s on one H200.", "HSE06 single point of the host alone in the dipole's cell, with a search for lower electronic states, in our DFT code (576 atoms): 44 s on one H200.", "HSE06 single point of the defect in the dipole's cell, with a search for lower electronic states, in our DFT code, 2 runs (577 atoms): 47 to 50 s each on one H100.", "r²SCAN relaxation of carriers that the clean core traps, in the dipole's cell, with a search for lower electronic states, in our DFT code, 2 runs (576 atoms): 328 to 339 s each on 32 vCPUs (AMD EPYC).", "dielectric-dependent r²SCAN hybrid single point of the defect in the dipole's cell, with a search for lower electronic states, in our DFT code (577 atoms): 62 s on one H100.", "dielectric-dependent r²SCAN hybrid single point of the host alone in the dipole's cell, with a search for lower electronic states, in our DFT code (576 atoms): 54 s on one H200.", "r²SCAN relaxation of the host alone in the perfect supercell, with a search for lower electronic states, in our DFT code (576 atoms): 321 s on 32 vCPUs (AMD EPYC).", "r²SCAN relaxation of the defect in the perfect supercell, with a search for lower electronic states, in our DFT code, 14 runs (577 atoms): 323 to 1,119 s each on 32 vCPUs (AMD EPYC).", "r²SCAN relaxation of the defect in the perfect supercell, with a search for lower electronic states, in our DFT code (577 atoms): 64 s on one H100.", "HSE06 single point of the defect in the perfect supercell, with a search for lower electronic states, in our DFT code (577 atoms): 44 s on one H200.", "HSE06 single point of the host alone in the perfect supercell, with a search for lower electronic states, in our DFT code (576 atoms): 47 s on one H100.", "HSE06 single point of the defect in the perfect supercell, with a search for lower electronic states, in our DFT code, 2 runs (577 atoms): 51 to 52 s each on one H100.", "dielectric-dependent r²SCAN hybrid single point of the defect in the perfect supercell, with a search for lower electronic states, in our DFT code (577 atoms): 55 s on one H200.", "dielectric-dependent r²SCAN hybrid single point of the host alone in the perfect supercell, with a search for lower electronic states, in our DFT code (576 atoms): 56 s on one H200."]}